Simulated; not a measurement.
{"material": "amorphous SiO₂/largely crystalline HfO₂ with an oxide layer of 50% V and 50% Y, at 3.6×10¹⁴ cations/cm²", "family": "thinner and thicker dipole layers between amorphous silica and largely crystalline hafnia", "design": {"dopant": "V", "codopant": "Y", "share": 50, "cations": 4}, "added_cations_1e14_per_cm2": {"V": 1.81, "Y": 1.81}, "method": "Learned potentials made this structure. NEP89 quenched the two films, and PET-MAD relaxed them, and then, with every mass set to 25 u, melted the middle of the stack at 5000 K, held it at 3200 K for 4.5 ps, cooled it to 1400 K in 9 ps and then to 100 K, and relaxed it. r²SCAN at 500 eV (PAW, Γ point, dipole correction) then relaxed it for up to 12 steps, towards 0.12 eV/Å. Atoms tagged 0 stayed where the potentials put them, and those tagged 2 moved as one body. The undoped stacks' and crystalline oxides' values were calculated beforehand in the DFT code, with the same PAW files. A threshold shift is the vacuum step of a blank, which is the same stack with a layer of HfO₂, less this stack's. The blank's layer has as many cations as this one. What HSE06 adds to the blank is taken from a blank with eight. No cell was tested for whether bonds still join the silica to the hafnia.", "check_against_measurements": "At this dose the method failed its check. With La, Al and Y, mean shifts from the blank were 0.165 V off, where predicting no shift gives 0.166, though the three came out in the measured order. From the stack with no layer, which wasn't the check's zero, they were 0.05 V off. The measured values were interpolated or scaled from other doses, and the other elements and quantities are unchecked at this one. No measured shift was compared for V. Measured with Y alone, in other stacks: −0.14 V for 0.1 nm of its oxide, and −0.22 V for 0.7 nm (Zheng et al., IEEE Transactions on Electron Devices, 2022).", "limits": "There is no silicon channel, gate metal or fixed charge, and the layer was put at the interface by hand. The potentials have no explicit long-range electrostatics. PET-MAD's energies favour large dipoles more than r²SCAN's do, so it probably exaggerates differences between layers. The slab's free faces can set its gap. The melt's height is fixed by an assumed volume for each oxide, which the added thickness mostly repeats.", "note": "This is one small glass. Its step scatters from glass to glass by 0.6 to 1.2 V, depending on the layer, so only the mean of many is a prediction. A state's shares are as the DFT code divides it among the atoms, and another division would give other shares.", "zero_of_the_shifts": "The blank only adds HfO₂ to HfO₂, which should shift nothing, yet its vacuum step lies 0.21 ± 0.05 V from that of the stack with no layer, for an unknown cause. So the zero of these shifts is unsure by about that much, and those from the blank were mostly more negative than the measured ones. This layer's mean shift is negative from the blank and positive from the stack with no layer, so the calculation doesn't show which way it moves a threshold.", "threshold_shift_of_all_cells_V": {"mean": -0.202, "standard_error": 0.075, "cells": 128, "mean_from_the_stack_with_no_layer": 0.011}, "r2SCAN": {"vacuum_step_hafnia_less_silica_eV": -0.968, "slab_gap_eV": 1.877, "highest_filled_state_shares": {"O": 0.94, "Si": 0.0, "Hf": 0.04, "V": 0.0, "Y": 0.02}, "lowest_empty_state_shares": {"O": 0.23, "Si": 0.01, "Hf": 0.01, "V": 0.74, "Y": 0.01}, "threshold_shift_V": -0.404, "largest_force_left_eV_per_angstrom": 0.093, "dopants": {"V": {"effective_coordination_number": 3.42, "oxygen_bond_angstrom": 1.709, "share_of_its_oxygens_on_Si": 0.38, "share_of_its_oxygens_on_Hf": 0.5}, "Y": {"effective_coordination_number": 5.44, "oxygen_bond_angstrom": 2.292, "share_of_its_oxygens_on_Si": 0.55, "share_of_its_oxygens_on_Hf": 0.64}}, "Si_O_Si_bridges": 44, "oxygens_on_one_Si": 8, "O_O_bonds": 0}, "structure_from_the_learned_potentials": {"cell_angstrom": [10.5, 10.5, 28.0], "elements": "O O O O O O O O O Si O O Si Si O Si Si Si O O O O O O O Si O O O O O Si O O O O O O O O O O Si Si Si O Si O O O Si O O O Si Si O O Si Si Si O Si O Si Si O O Si O Si Si O Hf O O O O O O O Hf Hf O O O Hf Hf O Hf O O O Hf Hf O Hf O O O Hf O O O O O O Hf O O O O Hf O O Hf O Hf Hf O O O O Hf O Hf O O O O O Hf O Hf Hf O Hf Hf O Hf O Hf O O O O O O O V Y O O V Y O", "tags": "100100010010101110101101110110001101111000110010000000101110111110110000222121121221112121122211111112121211212221111122122112111222221221222122111111111111", "positions_angstrom": [[2.77, 1.956, 10.682], [7.977, 2.748, 7.043], [0.426, 9.484, 7.625], [3.122, 0.585, 13.235], [2.584, 2.646, 5.916], [4.185, 0.449, 6.377], [9.515, 9.741, 5.439], [1.718, 5.755, 10.182], [2.039, 4.202, 7.942], [7.746, 1.691, 8.239], [0.519, 9.786, 12.418], [6.371, 1.012, 7.782], [2.302, 0.82, 9.615], [0.568, 9.525, 5.999], [5.663, 4.419, 13.092], [5.299, 5.035, 9.819], [1.719, 5.797, 11.849], [9.56, 9.828, 8.413], [6.214, 0.055, 10.369], [1.297, 8.131, 5.502], [8.681, 6.314, 10.17], [3.424, 10.213, 9.865], [8.597, 4.931, 5.802], [9.577, 7.67, 12.212], [7.54, 2.126, 9.814], [2.574, 1.795, 12.279], [0.085, 3.268, 6.414], [0.596, 4.756, 12.504], [7.326, 8.274, 11.196], [8.351, 9.051, 7.658], [9.152, 0.88, 8.243], [5.559, 10.349, 7.035], [3.466, 2.98, 12.945], [1.517, 7.265, 12.548], [2.138, 6.81, 7.677], [0.76, 0.469, 10.069], [9.508, 8.977, 9.853], [6.581, 1.409, 12.488], [3.253, 5.425, 12.278], [9.245, 4.48, 8.386], [2.243, 1.184, 8.068], [7.773, 6.522, 7.753], [8.817, 7.816, 10.793], [5.926, 7.564, 11.556], [9.147, 3.828, 6.877], [1.614, 5.299, 5.619], [4.312, 4.204, 12.27], [8.038, 7.598, 5.416], [1.598, 0.23, 5.666], [6.657, 4.666, 9.012], [1.607, 3.85, 6.424], [4.051, 5.562, 8.935], [10.165, 6.702, 6.782], [6.602, 9.758, 5.895], [7.285, 1.098, 11.085], [1.216, 6.734, 6.342], [0.904, 1.694, 12.399], [6.368, 5.672, 15.155], [4.954, 9.679, 9.837], [2.69, 1.112, 6.498], [6.65, 4.198, 14.362], [5.83, 6.132, 10.869], [0.331, 8.273, 13.053], [4.779, 8.451, 10.873], [0.02, 0.545, 11.528], [8.066, 5.465, 8.933], [4.748, 3.828, 10.748], [8.915, 0.722, 11.461], [8.619, 6.443, 6.38], [5.19, 9.317, 8.267], [2.451, 5.576, 8.69], [8.099, 9.102, 6.046], [5.538, 4.004, 20.767], [4.068, 7.505, 22.154], [2.772, 2.258, 22.529], [4.509, 4.177, 17.294], [5.214, 9.254, 22.58], [4.116, 2.064, 18.509], [9.458, 5.778, 18.821], [8.067, 4.006, 20.577], [10.174, 0.478, 16.596], [6.654, 5.754, 21.058], [1.403, 2.257, 21.054], [1.616, 4.155, 16.986], [6.884, 5.836, 18.888], [8.074, 7.938, 14.339], [1.405, 9.256, 21.052], [0.317, 5.73, 17.274], [10.466, 2.254, 22.581], [2.848, 0.511, 17.874], [1.564, 7.315, 16.977], [2.773, 9.259, 22.527], [2.771, 5.76, 22.528], [4.068, 0.504, 22.157], [8.36, 3.968, 18.52], [1.579, 2.189, 18.796], [2.894, 3.803, 18.451], [2.112, 1.696, 16.301], [5.824, 9.25, 15.04], [7.022, 3.968, 17.07], [5.754, 9.488, 17.152], [2.818, 7.506, 20.57], [9.431, 9.235, 18.489], [5.212, 5.754, 22.579], [9.61, 4.072, 16.942], [8.022, 5.757, 22.533], [4.132, 9.417, 18.311], [5.703, 2.351, 17.256], [0.288, 4.007, 20.768], [1.564, 9.353, 18.778], [0.289, 7.507, 20.766], [10.466, 9.256, 22.58], [9.318, 7.506, 22.16], [0.336, 8.718, 14.616], [7.065, 0.58, 17.027], [5.832, 5.691, 17.16], [9.527, 7.344, 16.834], [8.423, 0.486, 18.492], [4.066, 4.004, 22.158], [8.068, 0.506, 20.575], [6.806, 7.634, 16.782], [8.024, 2.258, 22.534], [8.069, 7.505, 20.575], [0.351, 2.451, 17.001], [1.869, 5.743, 18.945], [6.655, 2.256, 21.059], [6.914, 9.227, 18.886], [9.455, 2.196, 18.581], [6.907, 2.268, 18.958], [2.817, 0.506, 20.571], [5.54, 0.506, 20.767], [9.32, 0.504, 22.158], [0.289, 0.506, 20.763], [1.403, 5.758, 21.054], [2.847, 7.688, 18.456], [5.214, 2.255, 22.584], [6.656, 9.256, 21.057], [0.324, 8.966, 16.9], [5.542, 7.505, 20.766], [9.318, 4.005, 22.161], [8.023, 9.258, 22.532], [8.274, 7.514, 18.425], [2.815, 4.006, 20.573], [10.465, 5.756, 22.582], [5.752, 7.418, 13.156], [4.657, 0.696, 16.391], [0.113, 2.872, 14.748], [2.156, 9.748, 16.316], [0.021, 5.514, 15.01], [10.094, 4.31, 14.004], [1.331, 0.388, 14.692], [6.031, 2.821, 15.061], [8.246, 4.192, 13.948], [6.595, 7.652, 14.711], [5.246, 0.904, 14.136], [4.348, 6.908, 17.512]]}, "structure_after_r2SCAN": {"cell_angstrom": [10.5, 10.5, 28.0], "elements": "O O O O O O O O O Si O O Si Si O Si Si Si O O O O O O O Si O O O O O Si O O O O O O O O O O Si Si Si O Si O O O Si O O O Si Si O O Si Si Si O Si O Si Si O O Si O Si Si O Hf O O O O O O O Hf Hf O O O Hf Hf O Hf O O O Hf Hf O Hf O O O Hf O O O O O O Hf O O O O Hf O O Hf O Hf Hf O O O O Hf O Hf O O O O O Hf O Hf Hf O Hf Hf O Hf O Hf O O O O O O O V Y O O V Y O", "tags": "100100010010101110101101110110001101111000110010000000101110111110110000222121121221112121122211111112121211212221111122122112111222221221222122111111111111", "positions_angstrom": [[2.71, 2.084, 10.614], [7.977, 2.748, 7.043], [0.426, 9.484, 7.625], [3.136, 0.663, 13.093], [2.584, 2.646, 5.916], [4.185, 0.449, 6.377], [9.515, 9.741, 5.439], [1.693, 5.804, 10.134], [2.039, 4.202, 7.942], [7.746, 1.691, 8.239], [0.519, 9.822, 12.331], [6.371, 1.012, 7.782], [2.302, 0.875, 9.614], [0.568, 9.525, 5.999], [5.642, 4.51, 12.993], [5.299, 5.038, 9.801], [1.721, 5.868, 11.783], [9.56, 9.828, 8.413], [6.236, 0.078, 10.36], [1.297, 8.131, 5.502], [8.684, 6.313, 10.162], [3.469, 10.327, 9.896], [8.597, 4.931, 5.802], [9.593, 7.677, 12.169], [7.54, 2.17, 9.79], [2.543, 1.896, 12.208], [0.085, 3.268, 6.414], [0.589, 4.815, 12.375], [7.32, 8.284, 11.159], [8.351, 9.051, 7.658], [9.152, 0.88, 8.243], [5.559, 10.349, 7.035], [3.402, 3.081, 12.908], [1.535, 7.332, 12.483], [2.138, 6.81, 7.677], [0.761, 0.498, 10.031], [9.509, 8.98, 9.841], [6.588, 1.524, 12.431], [3.255, 5.506, 12.195], [9.245, 4.48, 8.386], [2.243, 1.184, 8.068], [7.773, 6.522, 7.753], [8.809, 7.821, 10.77], [5.909, 7.585, 11.502], [9.147, 3.828, 6.877], [1.614, 5.299, 5.619], [4.281, 4.266, 12.214], [8.038, 7.598, 5.416], [1.598, 0.23, 5.666], [6.657, 4.666, 9.012], [1.607, 3.85, 6.424], [4.051, 5.562, 8.935], [10.165, 6.702, 6.782], [6.602, 9.758, 5.895], [7.292, 1.144, 11.057], [1.216, 6.734, 6.342], [0.878, 1.747, 12.346], [6.42, 5.786, 15.0], [4.964, 9.723, 9.828], [2.69, 1.112, 6.498], [6.661, 4.301, 14.232], [5.827, 6.155, 10.822], [0.337, 8.32, 12.982], [4.766, 8.475, 10.822], [0.013, 0.592, 11.478], [8.066, 5.465, 8.933], [4.738, 3.829, 10.715], [8.909, 0.747, 11.419], [8.619, 6.443, 6.38], [5.19, 9.317, 8.267], [2.451, 5.576, 8.69], [8.099, 9.102, 6.046], [5.503, 4.148, 20.545], [4.033, 7.649, 21.932], [2.737, 2.402, 22.307], [4.491, 4.337, 17.123], [5.18, 9.399, 22.358], [4.081, 2.225, 18.32], [9.435, 5.915, 18.615], [8.032, 4.15, 20.355], [10.182, 0.601, 16.345], [6.619, 5.899, 20.836], [1.369, 2.402, 20.832], [1.603, 4.286, 16.754], [6.848, 5.991, 18.677], [8.04, 8.134, 14.155], [1.37, 9.401, 20.83], [0.305, 5.864, 17.068], [10.431, 2.399, 22.359], [2.833, 0.654, 17.711], [1.549, 7.446, 16.773], [2.738, 9.404, 22.305], [2.736, 5.905, 22.306], [4.033, 0.649, 21.935], [8.35, 4.102, 18.307], [1.542, 2.342, 18.586], [2.856, 3.949, 18.236], [2.102, 1.819, 16.113], [5.77, 9.383, 14.871], [7.004, 4.109, 16.88], [5.705, 9.615, 16.973], [2.783, 7.651, 20.348], [9.396, 9.385, 18.293], [5.178, 5.898, 22.358], [9.6, 4.206, 16.74], [7.987, 5.902, 22.311], [4.107, 9.562, 18.159], [5.671, 2.495, 17.082], [0.253, 4.151, 20.546], [1.531, 9.481, 18.588], [0.254, 7.651, 20.545], [10.431, 9.4, 22.358], [9.284, 7.65, 21.938], [0.336, 8.797, 14.524], [7.034, 0.704, 16.803], [5.802, 5.833, 16.963], [9.508, 7.482, 16.646], [8.374, 0.622, 18.282], [4.032, 4.148, 21.936], [8.033, 0.65, 20.353], [6.808, 7.774, 16.577], [7.989, 2.402, 22.312], [8.034, 7.649, 20.353], [0.332, 2.577, 16.79], [1.846, 5.88, 18.72], [6.62, 2.401, 20.838], [6.884, 9.368, 18.672], [9.424, 2.315, 18.352], [6.888, 2.393, 18.744], [2.783, 0.651, 20.349], [5.505, 0.651, 20.545], [9.286, 0.649, 21.936], [0.254, 0.65, 20.541], [1.368, 5.902, 20.832], [2.836, 7.837, 18.234], [5.18, 2.399, 22.362], [6.621, 9.4, 20.835], [0.304, 9.097, 16.733], [5.507, 7.649, 20.544], [9.283, 4.15, 21.939], [7.988, 9.403, 22.31], [8.26, 7.651, 18.224], [2.78, 4.151, 20.351], [10.43, 5.901, 22.36], [5.684, 7.462, 13.088], [4.619, 0.827, 16.25], [0.106, 3.01, 14.586], [2.178, 9.849, 16.173], [-0.014, 5.661, 14.821], [10.071, 4.426, 13.845], [1.342, 0.463, 14.562], [6.025, 2.933, 14.928], [8.236, 4.276, 13.764], [6.585, 7.793, 14.587], [5.223, 0.994, 14.029], [4.341, 7.106, 17.25]]}, "run_times": ["melt and quench of 2 cells with the learned potential PET-MAD, 64 runs (156 atoms): 1,928 to 7,287 s each on 4 vCPUs (AMD EPYC, Intel Xeon).", "r²SCAN relaxation, 128 runs (156 atoms): 80 to 894 s each on 16 vCPUs (AMD EPYC, Intel Xeon).", "HSE06 single point, 4 runs (156 atoms): 507 to 569 s each on 16 vCPUs (AMD EPYC)."]}